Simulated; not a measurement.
{"formula": "HfRuIrAl", "space_group": "F-43m", "property": "Mössbauer parameters", "of": {"nucleus": "99Ru"}, "method": {"name": "r²SCAN", "program": "dft", "known_error": "In our tests its isomer shifts missed 11 measured ones by 0.06 mm/s on average, of a range of 1.9."}, "notes": ["The parameters are for atoms at rest. Velocities are for the γ ray of 89.4 keV.", "The isomer shift is against Ru metal, from the density at the nucleus by a straight line that is fitted to the measured shifts of 11 sites. Four of those are complex ions, which we calculated in salts of our own choice.", "The values leave out spin–orbit coupling.", "The remaining notes are on the crystal's structure and ground state.", "The ground state's two gaps alone don't show whether spin–orbit coupling has inverted the bands.", "In an intermetallic compound, boride, carbide or silicide of a transition metal, the gap in r²SCAN can be too wide as well as too narrow."], "structure": {"cell": {"a": 6.249}, "sites": [["Hf", "4a", 0, 0, 0], ["Ru", "4c", 0.25, 0.25, 0.25], ["Ir", "4d", 0.75, 0.75, 0.75], ["Al", "4b", 0.5, 0.5, 0.5]], "relaxed_in": "r²SCAN", "starting_structure": "a calculated one from the Alexandria database"}, "values": {"sites": {"Ru": {"isomer_shift_mm_per_s": -0.42, "quadrupole_coupling_mm_per_s": 0}}}, "ground_state": {"method": "r²SCAN", "program": "dft", "energy_above_hull_meV_per_atom": 0, "magnetic_order": "none"}, "notes_on_the_results": {"notes": ["By Löwdin's projections, Ru's d orbitals hold 7.52 electrons. These counts move charge from anions to cations, so they compare only between sites with like neighbours, and to about 0.03 electron."]}, "run_times": {"this_property": ["r²SCAN single point with electric field gradients (4 atoms, 9×9×9 k-mesh): 5 s on 4 vCPUs (AMD EPYC).", "r²SCAN single point (4 atoms, 9×9×9 k-mesh): 6 s on 4 vCPUs (AMD EPYC).", "Together these used 44 vCPU-seconds."]}}